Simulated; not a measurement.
{"formula": "GdMnSbO6", "space_group": "P312", "property": "relaxed structure and formation energy", "method": {"name": "r²SCAN+U (U = 1.7 eV on Mn)", "program": "dft", "known_error": "On oxides and halides with a U in our tests, it missed measured formation enthalpies by 0.03 eV per atom and volumes by 1% on average. Its competing phases and elements may have used any of our builds. Put on one zero, their energies agreed within 0.13 meV per atom in nine of ten, but about one magnetic run in fifty ended in another state."}, "notes": ["A learned potential took the relaxation's first steps, and DFT finished it. No distortion of lower symmetry was looked for, except any that an order of spins or orbitals brings, so the crystal may be unstable against one.", "The values with spin–orbit coupling rest on a further run, with no atom moved and the spins started along c. All the others leave it out.", "The hull is built from a list of measured and predicted phases of these elements, in the same method. Most of those were relaxed by a learned potential and then loosely by DFT, which in a few left the potential's cell as it was.", "The energies of the metals with a U, and of O₂, F₂ and Cl₂, each have a shift that is fitted to measured formation enthalpies.", "Our list of phases has no other structure of this formula, so none was compared.", "Its gap is called direct or indirect in the zone of the magnetic cell, which is twice as large as the crystal's primitive cell and folds its bands.", "In our tests on oxides, the gap in r²SCAN with a U missed measured ones by 0.5 eV on average, and was about as often too wide as too narrow.", "r²SCAN+U can choose the wrong magnetic order, or give one to a crystal that really has none."], "structure": {"cell": {"a": 5.093, "c": 4.969}, "sites": [["Gd", "1a", 0, 0, 0], ["Mn", "1d", "1/3", "2/3", 0.5], ["Sb", "1f", "2/3", "1/3", 0.5], ["O", "6l", 0.0108, 0.3714, 0.2841]], "relaxed_in": "r²SCAN+U (U = 1.7 eV on Mn)", "before_relaxation": {"source": "a guess, made by putting other elements into another crystal's structure, and relaxing or resizing it with learned potentials", "space_group": "P312", "cell": {"a": 5.085, "c": 4.965}, "sites": [["Gd", "1a", 0, 0, 0], ["Mn", "1d", "1/3", "2/3", 0.5], ["Sb", "1f", "2/3", "1/3", 0.5], ["O", "6l", 0.0115, 0.3712, 0.2841]]}}, "values": {"formation_energy_eV_per_atom": -2.413, "energy_above_hull_meV_per_atom": 0, "band_gap_eV": 2.9, "gap_is_direct": false, "least_direct_gap_eV": 3.02, "density_g_per_cm3": 6.39, "volume_Å3_per_atom": 12.4, "magnetic_order": "antiferromagnetic", "kind_of_order_is_decided_in_this_method": true, "net_moment_μB_per_formula_unit": 0.0, "formation_energy_with_spin_orbit_eV_per_atom": -2.409, "band_gap_with_spin_orbit_eV": 2.89, "dimensions_of_bonding": 3, "is_polar": false, "nearest_neighbours_Å": {"Mn–O": 1.91, "Sb–O": 1.98, "Gd–O": 2.34}, "neighbours": {"Gd": "6 O at 2.34 Å [GdO₆ octahedron, angles 87 to 94°]", "Mn": "6 O at 1.91 Å [MnO₆ octahedron, angles 84 to 94°]", "Sb": "6 O at 1.98 Å [SbO₆ octahedron, angles 80 to 94°]", "O": "1 Mn at 1.91 Å, 1 Sb at 1.98 Å (Mn–O–Sb 98°) and 1 Gd at 2.34 Å"}, "shortest_distances_of_other_pairs_Å": {"Mn–Sb": 2.94, "Gd–Mn": 3.85, "Gd–Sb": 3.85}, "lowest_mixture_of_other_formulas": [{"formula": "GdSbO4", "space_group": "P2_1/c", "share_of_atoms": 0.667, "formation_energy_eV_per_atom": -2.672, "structure_is_by_analogy": true}, {"formula": "MnO2", "space_group": "P4_2/mnm", "share_of_atoms": 0.333, "formation_energy_eV_per_atom": -1.836, "structure_is_from": "the Materials Project"}], "energy_above_that_mixture_meV_per_atom": -20}, "notes_on_the_results": {"notes": ["Through its 6 O, Gd shares corners with 6 Mn and 6 Sb. Through its 6 O, Mn shares edges with 3 Sb, and corners with 6 Gd. Through its 6 O, Sb shares edges with 3 Mn, and corners with 6 Gd.", "The formation energy is relative to ferromagnetic hcp Gd, Mn's fitted energy, rhombohedral Sb and O₂'s fitted energy.", "The relaxed crystal is itself among the listed phases, one built by analogy with a form of LaTiSbO₆.", "Occupations of the d shells' natural orbitals, out of 1 for each spin, with U = 1.7 eV on Mn: Mn, majority 0.99 × 3, 0.48 × 2 and minority 0.32 × 2, 0.12 × 2, 0.11."]}, "run_times": {"relaxation_and_ground_state": ["The learned potential PET-OMat, first guess at the structure, which DFT may not use (9 atoms): 10 s on 4 vCPUs (AMD EPYC).", "r²SCAN+U single point, 9 runs (spin-polarised): from 10 s (9 atoms, 96 k-points, light settings) to 48 s (9 atoms, 8×8×8 k-mesh) on 4 vCPUs, summing to 3.3 min.", "r²SCAN+U single point, 2 runs (18 atoms, spin-polarised): 10 s (48 k-points, light settings) and 35 s (256 k-points) on 16 vCPUs (AMD EPYC).", "r²SCAN+U relaxation (9 atoms, 96 k-points, spin-polarised, 5 steps): 30 s on 4 vCPUs (Intel Xeon).", "r²SCAN+U single point with band energies, 4 runs (18 atoms, spin-polarised): from 9 s (30 k-points, bands at 14 k-points) to 54 s (256 k-points, bands at 133 k-points) on 16 vCPUs (AMD EPYC), summing to 2.4 min.", "r²SCAN+U+SOC single point with band energies (18 atoms, 30 k-points, bands at 14 k-points): 24 s on 16 vCPUs (AMD EPYC).", "Together these used 72 vCPU-minutes."]}}